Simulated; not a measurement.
{"formula": "V3Sn", "space_group": "Pm-3n", "property": "surface energy and work function", "of": {"face": "(1 1 0)", "termination": "half a plane of Sn, with 2 V at 0.91 Å beneath it as cut"}, "method": {"name": "r²SCAN on a slab", "program": "dft", "known_error": "In our r²SCAN tests on four faces of Fe and Ni, work functions were 0.25 to 1.0 eV too low, and Fe's mean surface energy matched measurement; other magnets' are untested."}, "notes": ["The slab was started in the crystal's magnetic order, and no other was tried at the face.", "The surface stress is rough: in our test on one face of a metal, it went from 0.8 to 1.9 N/m with the mesh and the thickness.", "The moments are sizes, for each element's outermost atoms, however deep those lie. Each is within a sphere whose radius is about 0.4 of its atom's shortest bond, so a change in that bond at the face changes the value by that alone.", "The cut leaves half of one plane on each side, and a face that ends in a whole plane can have very different values.", "The cut breaks 33.6 V–Sn (2.79 to 2.83 Å) and 28.0 V–V (2.51 to 3.16 Å) bonds per nm², for the two new faces together.", "The slab is bare and stoichiometric. A learned potential (PET-OMat) chose its cut and starting positions, from which r²SCAN relaxed it. A reconstruction may have been missed, and no other thickness was tried.", "The values leave out spin–orbit coupling.", "The remaining notes are on the crystal's structure and ground state.", "r²SCAN can give a metal moments that are too large, or that the real one lacks, and can choose the wrong order.", "r²SCAN's large moments on V made several metals' volumes over 5% too large in our tests."], "caution": "The crystal's structure or ground state is in some doubt; see the notes after the results.", "structure": {"cell": {"a": 5.027}, "sites": [["V", "6c", 0.25, 0, 0.5], ["Sn", "2a", 0, 0, 0]], "relaxed_in": "r²SCAN", "starting_structure": "a measured one from the Crystallography Open Database", "slab": {"atoms": 24, "thickness_A": 10.7, "surface_cell": {"a": 5.03, "b": 7.1, "gamma": 89.7}}}, "values": {"surface_energy_J_per_m2": 2.13, "work_function_eV": 4.55, "tensile_surface_stress_averaged_over_directions_N_per_m": 2.6, "outer_atoms_move_out_from_slab_middle_A": {"Sn": 0.04}, "moment_within_spheres_of_topmost_atoms_μB": {"V": 2.0}, "their_moment_within_spheres_in_the_crystal_μB": {"V": 1.51}}, "ground_state": {"method": "r²SCAN", "program": "dft", "energy_above_hull_meV_per_atom": 0, "magnetic_order": "antiferromagnetic"}, "notes_on_the_results": {"notes": ["Another cut of this face gives 2.19 J/m², as the mean of its two sides.", "Another cut of this face gives 2.12 J/m², as the mean of its two sides.", "The remaining notes are on the crystal's structure and ground state.", "In its magnetic order, a distortion strains the crystal by up to 0.3% and shifts atoms by up to 0.04 Å, which is averaged out in the structure that is given.", "Spin–orbit coupling takes the ground state's density of states at the Fermi level from 0.18 to 0.30 per eV per atom."]}, "run_times": {"this_property": ["The learned potential PET-OMat, first guess at the structure, which DFT may not use (8 atoms): 7 s on 4 vCPUs (Intel Xeon).", "The learned potential PET-OMat, screening and relaxations of candidate slabs, 3 runs (at most 96 atoms): from 67 s (1 face) to 1.9 min (8 faces) on 16 vCPUs, summing to 4.4 min.", "r²SCAN relaxation in a fixed cell, 8 runs (spin-polarised, cell with vacuum): from 12 min (24 atoms, 48 k-points, 8 steps) to 1.7 h (64 atoms, 18 k-points, 6 steps) on 16 vCPUs, summing to 6.4 h.", "r²SCAN single point, 13 runs (spin-polarised): from 2.0 min (8 atoms, 1,472 k-points) to 42 min (48 atoms, 44 k-points, cell with vacuum) on 16 vCPUs, summing to 2.4 h.", "r²SCAN single point, 2 runs (64 atoms, 40 k-points, spin-polarised, cell with vacuum): 12 to 25 min each on 32 vCPUs (AMD EPYC).", "Together these used 160 vCPU-hours.", "These runs were for 8 cuts of its faces together."]}}